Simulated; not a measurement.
{"material": "amorphous Zr₆₀Ta₂₃Ge₁₇ oxide", "family": "optical oxide films and glasses", "design": {"base": "Zr", "second": "Ta", "second_percent": 23, "third": "Ge", "third_percent": 17, "fourth": null, "fourth_percent": 0}, "nominal_atomic_percent": {"Ge": 5.46, "O": 67.9, "Ta": 7.38, "Zr": 19.26}, "method": "One cell of this glass, which learned potentials quenched from the melt and DFT then relaxed. One cell's values scatter about the glass's. Springs kept the hot anions from pairing. So fast a quench leaves more disorder than a real glass has, and the composition may really crystallise or unmix. VASP then calculated the cells in r²SCAN+rVV10 at one k-point, without spin. A learned potential proposes how the ions follow a strain or a field, and directions in which it slides are pinned. That can leave one cell's modulus a fifth too high. The moduli are Voigt's averages, an upper bound. Neighbours are counted within 1.32 times the cation's usual distance to its three nearest anions, and their means are over the cations. The mean bond length averages each kind of bond's median. The formation energy is from the elements' crystals and molecules, with no correction. The electrons' responses are plain r²SCAN's. The spectrum is of independent electrons on a finer mesh, with the empty bands raised by HSE06's shift. Tauc's line is fitted where α is 30,000 to 200,000 per cm, and no gap is given where it ends well below the cells' lowest transitions. The index is at 633 nm, from ε∞ in a finite field, with that spectrum's dispersion.", "check_against_measurements": {"summary": "Against measurements on dense films and bulk glasses of oxides and oxynitrides, this method's mean error, and its root-mean-square error in a change, were: density 1% low and 5% (45 cases); Young's modulus 18% low and 21% (29 cases); index 1% high and 3% (34 cases); dielectric constant κ 3% low and 37% (76 cases); Tauc gap 13% low and 23% (31 cases, and 1 with no value). Over amorphous materials of all sorts, they were 1% high and 2% for 50 bond lengths, and 1% high and 13% for 53 coordination numbers. No formation energy or thermal conductivity was compared.", "properties": {"density": {"bar": "met", "least_change_taken_as_resolved": "12%"}, "Young's modulus": {"bar": "missed, with an error in a change of 21% (23% among films), against a bar of 11% and 64% for predicting no change", "least_change_taken_as_resolved": "26%"}, "refractive index": {"bar": "missed, with an error in a change of 4.1% among films, against a bar of 3.5% and 19% for predicting no change", "least_change_taken_as_resolved": "7%"}, "dielectric constant κ": {"bar": "missed, with an error in a change of 37% (45% among films), against a bar of 15% and 90% for predicting no change", "least_change_taken_as_resolved": "57%"}, "Tauc gap": {"bar": "missed, with an error in a change of 23%, against a bar of 9% and 39% for predicting no change", "least_change_taken_as_resolved": "26%"}, "mean bond length": {"bar": "missed, with an error in a change of 2.7% among films, against a bar of 2% and 22% for predicting no change", "least_change_taken_as_resolved": "4%"}, "mean coordination number": {"bar": "missed, with an error in a change of 13% (15% among films), against a bar of 10% and 69% for predicting no change", "least_change_taken_as_resolved": "17%"}}}, "known_limit": "In the comparison with measurements, five of nine films with much La or Zr had a calculated κ of 1.6 to 1.8 times the measured one, though two of LaLuO₃ had a third too little. So a rise in κ that comes from adding either may not be real.", "atoms_in_the_cell": {"Ge": 5, "O": 68, "Ta": 8, "Zr": 19}, "density_g_per_cm3": 6.084, "mean_coordination": 6.031, "mean_bond_length_angstrom": 2.055, "formation_energy_ev_per_atom": -3.179, "static_dielectric_constant": 21.246, "refractive_index": 2.123, "tauc_gap_ev": 4.935, "electronic_dielectric_constant": 4.349, "hse06_gap_between_levels_at_gamma_ev": 4.734, "failures": ["It gave no elastic constants. They came out unstable, which this method's noise can cause."], "structure_from_the_learned_potential": {"cubic_cell_side_angstrom": 10.894, "positions_angstrom": {"Ge": [[2.848, 0.089, 9.933], [4.267, 9.06, 7.701], [5.276, 3.639, 9.127], [1.606, 8.32, 2.786], [2.433, 1.026, 1.934]], "O": [[3.553, 7.15, 10.102], [7.958, 2.285, 0.121], [10.153, 3.716, 1.514], [10.326, 10.089, 7.333], [0.012, 3.12, 10.055], [2.062, 8.612, 4.446], [2.219, 4.329, 10.001], [0.261, 7.163, 2.835], [3.0, 1.597, 9.131], [7.028, 10.51, 2.669], [3.022, 7.657, 2.076], [1.078, 10.618, 10.043], [0.888, 3.434, 3.635], [6.174, 4.409, 6.116], [5.087, 7.569, 7.382], [0.561, 8.026, 10.649], [6.953, 1.972, 5.975], [0.161, 5.86, 8.454], [2.72, 6.178, 7.684], [2.94, 9.015, 6.525], [9.061, 8.251, 4.275], [5.366, 0.591, 4.646], [9.486, 2.81, 5.605], [1.021, 5.869, 4.976], [7.054, 10.683, 7.966], [1.909, 3.821, 6.397], [6.563, 2.643, 8.522], [9.189, 8.968, 1.269], [5.468, 2.013, 2.265], [9.185, 0.982, 2.14], [9.031, 1.906, 7.876], [9.126, 4.597, 3.856], [2.877, 0.39, 3.461], [3.746, 3.036, 4.633], [4.024, 3.744, 7.898], [4.964, 3.278, 10.754], [0.765, 1.485, 1.476], [9.292, 8.303, 9.307], [5.675, 4.383, 3.354], [9.389, 10.696, 10.099], [6.849, 0.098, 0.066], [0.938, 9.751, 2.043], [3.655, 6.046, 5.194], [8.673, 0.045, 5.8], [3.079, 4.977, 2.895], [7.068, 9.281, 5.23], [7.415, 4.615, 1.111], [8.136, 7.86, 7.145], [8.639, 6.614, 2.509], [0.848, 1.631, 7.44], [6.475, 6.621, 3.642], [1.249, 8.237, 8.258], [2.716, 2.794, 1.461], [8.981, 5.461, 6.338], [4.861, 10.363, 6.67], [4.906, 8.661, 3.793], [3.331, 0.146, 0.713], [7.688, 2.704, 3.201], [6.53, 8.098, 9.503], [9.069, 6.064, 10.559], [0.802, 5.587, 0.629], [5.682, 5.378, 9.03], [6.569, 8.115, 1.18], [8.453, 4.461, 8.703], [3.853, 9.714, 9.259], [4.971, 5.811, 1.359], [10.841, 1.016, 4.621], [10.583, 7.716, 6.134]], "Ta": [[10.268, 1.199, 6.41], [7.505, 5.022, 2.882], [1.027, 3.665, 0.643], [2.245, 4.267, 4.585], [6.663, 0.061, 6.089], [10.869, 9.324, 9.063], [7.163, 1.21, 1.769], [9.019, 8.982, 6.06]], "Zr": [[5.389, 6.846, 10.531], [5.674, 2.653, 4.509], [4.495, 3.828, 1.691], [10.133, 7.085, 1.028], [9.191, 6.342, 8.263], [7.994, 3.665, 6.853], [7.671, 9.137, 10.646], [1.994, 3.121, 8.267], [10.427, 10.732, 1.038], [4.354, 6.632, 3.224], [8.965, 4.01, 10.69], [7.248, 8.469, 3.135], [3.803, 9.979, 4.708], [9.914, 2.533, 3.518], [4.642, 5.66, 6.984], [7.79, 1.147, 9.248], [1.739, 7.34, 6.32], [1.726, 6.463, 9.68], [9.994, 6.354, 4.521]]}}, "structure_relaxed_by_dft": {"cubic_cell_side_angstrom": 10.813, "positions_angstrom": {"Ge": [[2.842, 0.172, 9.915], [4.308, 8.969, 7.729], [5.183, 3.547, 9.034], [1.619, 8.335, 2.759], [2.283, 0.86, 2.023]], "O": [[3.569, 7.191, 9.956], [7.921, 2.279, 0.104], [10.022, 3.699, 1.501], [10.288, 9.997, 7.271], [0.136, 3.107, 10.005], [2.044, 8.573, 4.443], [2.334, 4.356, 10.128], [0.234, 7.251, 2.795], [2.952, 1.711, 9.168], [6.906, 10.413, 2.607], [2.991, 7.612, 2.019], [1.062, 10.61, 9.987], [0.88, 3.457, 3.498], [6.137, 4.361, 6.008], [5.067, 7.481, 7.239], [0.585, 8.062, 10.642], [6.958, 1.955, 5.871], [0.248, 5.628, 8.493], [2.71, 6.105, 7.633], [2.945, 8.939, 6.561], [9.009, 8.19, 4.246], [5.344, 0.567, 4.628], [9.474, 2.77, 5.532], [1.019, 5.869, 4.879], [7.108, 10.546, 7.91], [1.747, 3.815, 6.35], [6.496, 2.608, 8.367], [9.084, 8.959, 1.322], [5.372, 1.968, 2.283], [9.035, 0.962, 2.139], [9.013, 1.892, 7.798], [9.05, 4.545, 3.821], [2.865, 0.424, 3.575], [3.692, 3.028, 4.685], [3.919, 3.703, 7.82], [5.019, 3.102, 10.664], [0.648, 1.521, 1.58], [9.237, 8.237, 9.277], [5.566, 4.347, 3.277], [9.314, 10.63, 10.02], [6.746, 0.12, 0.016], [1.06, 9.87, 2.069], [3.593, 5.95, 5.116], [8.656, 0.032, 5.716], [2.998, 4.903, 2.804], [7.025, 9.187, 5.188], [7.329, 4.616, 1.02], [8.055, 7.767, 7.138], [8.606, 6.532, 2.48], [0.895, 1.6, 7.424], [6.426, 6.542, 3.556], [1.212, 8.115, 8.226], [2.677, 2.65, 1.471], [8.959, 5.404, 6.255], [4.878, 10.283, 6.677], [4.869, 8.56, 3.765], [3.294, 0.112, 0.786], [7.596, 2.737, 3.116], [6.345, 8.17, 9.353], [8.956, 6.041, 10.431], [0.734, 5.589, 0.671], [5.617, 5.295, 8.948], [6.561, 7.997, 1.101], [8.424, 4.421, 8.586], [3.865, 9.746, 9.223], [4.866, 5.741, 1.28], [0.031, 0.997, 4.547], [10.476, 7.584, 6.168]], "Ta": [[10.268, 1.165, 6.332], [7.425, 4.931, 2.812], [1.06, 3.655, 0.764], [2.209, 4.245, 4.566], [6.652, 0.057, 6.041], [0.005, 9.279, 9.032], [7.041, 1.2, 1.707], [8.948, 8.888, 6.045]], "Zr": [[5.381, 6.781, 10.418], [5.605, 2.633, 4.47], [4.4, 3.746, 1.618], [10.021, 7.059, 1.004], [9.231, 6.276, 8.152], [7.968, 3.624, 6.748], [7.581, 9.092, 10.494], [1.859, 3.196, 8.282], [10.287, 10.674, 1.041], [4.309, 6.546, 3.155], [8.934, 3.995, 10.573], [7.203, 8.401, 3.089], [3.796, 9.884, 4.748], [9.855, 2.514, 3.445], [4.618, 5.581, 6.905], [7.739, 1.172, 9.142], [1.75, 7.285, 6.288], [1.751, 6.434, 9.689], [9.915, 6.296, 4.451]]}}, "run_times": ["melt and quench on the learned potential PET-MAD-S 1.6 (with VASP's single points, to correct its pressure), 6 runs (96 to 100 atoms): 4,775 to 8,929 s each on 4 vCPUs (AMD EPYC).", "r²SCAN+rVV10 relaxation in VASP, 6 runs (96 to 100 atoms): 507 to 1,644 s each on 16 vCPUs (AMD EPYC, Intel Xeon).", "r²SCAN response to a field in VASP, 4 runs (96 to 100 atoms): 1,630 to 2,508 s each on 16 vCPUs (AMD EPYC).", "r²SCAN+rVV10 force constants in VASP, 4 runs (96 to 100 atoms): 799 to 892 s each on 16 vCPUs (AMD EPYC).", "r²SCAN+rVV10 elastic constants in VASP, 5 runs (96 to 100 atoms): 1,342 to 2,136 s each on 16 vCPUs (AMD EPYC, Intel Xeon).", "HSE06 levels in VASP, 4 runs (96 to 100 atoms): 209 to 382 s each on 16 vCPUs (AMD EPYC).", "r²SCAN optical spectrum in VASP, 4 runs (96 to 100 atoms): 562 to 1,004 s each on 16 vCPUs (AMD EPYC, Intel Xeon).", "r²SCAN+rVV10 elastic constants in VASP, with no result: 2,129 s on 16 vCPUs (AMD EPYC)."]}